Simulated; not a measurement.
{"formula": "HgSe", "space_group": "F-43m", "property": "the optical frequencies, with the atoms that move in each", "method": {"name": "lattice dynamics at Γ, starting from the crystal as relaxed in HSE06+D3", "program": "our DFT code", "run_in": "HSE06+D3", "as_run": ["Our DFT code calculated the vibrations at Γ from displacements in HSE06+D3, for the relaxed crystal. No second code here has checked a metal's vibrations in a hybrid."], "in_general": "The harmonic frequencies at the zone centre of the primitive cell are calculated in the ground state's own method and magnetic order, for a metal or an insulator. They leave out the longitudinal shift, anharmonicity and the rest of the zone, so they can't show that a crystal is stable. Against 15 or more crystals' measurements, r²SCAN's and HSE06's highest frequency was typically 2 or 3% off, more if soft. Our DFT code gives the force constants, or VASP the forces on displaced atoms, from which our own scripts take them. The scripts impose the crystal's symmetry and the acoustic sum rule, and find the modes."}, "notes": ["Our DFT code calculated the vibrations at Γ from displacements in HSE06+D3, for the relaxed crystal. No second code here has checked a metal's vibrations in a hybrid."], "structure": {"cell": {"a": 6.087}, "sites": [["Hg", "4a", 0, 0, 0], ["Se", "4c", 0.25, 0.25, 0.25]], "relaxed_in": "HSE06+D3", "starting_structure": "a measured one from the Crystallography Open Database"}, "values": {"lowest_optical_vibration_at_Γ_in_cm⁻¹": 133, "highest_vibration_at_Γ_without_the_longitudinal_shift_in_cm⁻¹": 133}, "notes_on_the_results": {"notes": ["Optical vibrations at Γ in cm⁻¹: 133 (×3). Its kinetic energy is 72% Se and 28% Hg.", "Each element's frequency in cm⁻¹, if one of its atoms moved in every primitive cell, all in step, with the other atoms held, as a root mean square over sites and directions: Hg 71 and Se 113. The root mean square of all the frequencies at Γ, with the three acoustic ones as zero, is 94 cm⁻¹."]}, "run_times": {"this_calculation": ["Our DFT code, HSE06+D3 finite-difference Γ-point phonons with their ground state (2 atoms, 15×15×15 k-mesh): 3.3 min on 32 vCPUs (AMD EPYC).", "Our DFT code, r²SCAN+rVV10 single point with band energies, 3 runs (2 atoms, 9×9×9 k-mesh): from 3 s (bands at 2 k-points) to 9 s (bands at 413 k-points) on 4 vCPUs (Intel Xeon), summing to 16 s.", "Together these used 1.8 vCPU-hours."]}}